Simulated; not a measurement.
{"formula": "MnCo2", "space_group": "Cmcm", "property": "surface energy and work function", "of": {"face": "(0 1 0)", "terminations": ["Co, with Co at 0.11 Å beneath it as cut", "Co, with Mn at 0.10 Å beneath it as cut"]}, "method": {"name": "r²SCAN on a slab", "program": "dft", "known_error": "In our r²SCAN tests on four faces of Fe and Ni, work functions were 0.25 to 1.0 eV too low, and Fe's mean surface energy matched measurement; other magnets' are untested."}, "notes": ["The slab was started in the crystal's magnetic order, and no other was tried at the face.", "The surface stress is rough: in our test on one face of a metal, it went from 0.8 to 1.9 N/m with the mesh and the thickness.", "The moments are sizes, for each element's outermost atoms, however deep those lie. Each is within a sphere whose radius is about 0.4 of its atom's shortest bond, so a change in that bond at the face changes the value by that alone.", "The cut breaks 34.7 Co–Co (2.38 to 2.85 Å) and 34.7 Mn–Co (2.55 to 2.85 Å) bonds per nm², for the two new faces together.", "The slab's two sides differ, so its energy and stress are their means, and any pair of numbers is in the order of the terminations.", "The slab is bare and stoichiometric. A learned potential (PET-OMat) chose its cut and starting positions, from which r²SCAN relaxed it, with its middle held. A reconstruction may have been missed, and no other thickness was tried.", "The remaining notes are on the crystal's structure and ground state.", "r²SCAN puts the magnetic metals Cr, Fe and Co too low in energy beside many of their compounds, so one that has been made can seem unstable, most of all where that element is among its competing phases.", "r²SCAN can give a metal moments that are too large, or that the real one lacks, and can choose the wrong order.", "r²SCAN's large moments on Mn made several metals' volumes over 5% too large in our tests."], "caution": "The crystal's structure or ground state is in some doubt; see the notes after the results.", "values": {"mean_surface_energy_J_per_m2": 2.48, "work_function_eV": [4.79, 4.45], "mean_tensile_surface_stress_averaged_over_directions_N_per_m": 0.9, "outer_atoms_move_out_from_slab_middle_A": [{"Co": -0.03}, {"Co": -0.03}], "moment_within_spheres_of_topmost_atoms_μB": [{"Co": 2.05, "Mn": 3.35}, {"Co": 1.83, "Mn": 3.64}], "their_moment_within_spheres_in_the_crystal_μB": [{"Co": 2.09, "Mn": 3.36}, {"Co": 1.85, "Mn": 3.36}]}, "structure": {"cell": {"a": 2.849, "b": 12.211, "c": 4.041}, "sites": [["Mn", "4c", 0, 0.0811, 0.25], ["Co", "4c", 0, 0.4108, 0.25], ["Co", "4c", 0, 0.7544, 0.25]], "relaxed_in": "r²SCAN", "starting_structure": "a calculated one from the Alexandria database", "slab": {"atoms": 12, "thickness_A": 12.2, "surface_cell": {"a": 2.85, "b": 4.04, "gamma": 90.0}}}, "ground_state": {"method": "r²SCAN", "program": "dft", "energy_above_hull_meV_per_atom": 16, "magnetic_order": "ferromagnetic"}, "notes_on_the_results": {"notes": ["The remaining notes are on the crystal's structure and ground state.", "The crystal's relaxation moved far from the starting structure.", "The crystal lies 16 meV per atom above another structure of this formula, one from our own calculations in space group Cmmm."]}, "run_times": {"this_property": ["The learned potential PET-OMat, first guess at the structure, which DFT may not use (6 atoms): 10 s on 4 vCPUs (Intel Xeon).", "The learned potential PET-OMat, screening and relaxations of candidate slabs, 3 runs (at most 96 atoms): from 30 s (1 face) to 3.6 min (15 faces) on 16 vCPUs, summing to 4.8 min.", "r²SCAN relaxation in a fixed cell, 3 runs (spin-polarised, cell with vacuum, 5 steps): from 36 s (12 atoms, 117 k-points) to 69 s (18 atoms, 78 k-points) on 16 vCPUs (AMD EPYC), summing to 2.7 min.", "r²SCAN single point, 6 runs (spin-polarised): from 26 s (6 atoms, 2,907 k-points) to 2.0 min (24 atoms, 152 k-points, cell with vacuum) on 16 vCPUs, summing to 6.1 min.", "Together these used 3.7 vCPU-hours.", "These runs were for 3 cuts of its faces together."]}}